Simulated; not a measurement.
{"formula": "Li4Pt", "space_group": "I4/m", "property": "electric field gradients and quadrupole couplings", "method": {"name": "r²SCAN", "program": "dft", "known_error": "These runs use's own PAW data, which differ from the ground state's."}, "notes": ["The gradients are for atoms at rest. Vzz is the tensor's principal value of largest size. A coupling is the size of eQVzz/h, for the isotope's tabulated quadrupole moment Q (Stone, IAEA, INDC(NDS)-0833, 2021).", "Spin–orbit coupling is left out, which can move the gradients at and beside Pt. In our tests it moved some heavy elements' by next to nothing, and Bi's in Bi₂Se₃ by over half.", "We haven't compared a gradient at Pt with measurement, so the known error doesn't cover it."], "caution": "Some of these results are doubtful; see the notes after them.", "structure": {"cell": {"a": 6.003, "c": 4.048}, "sites": [["Li", "8h", 0.2167, 0.3883, 0], ["Pt", "2a", 0, 0, 0]], "relaxed_in": "r²SCAN", "starting_structure": "a calculated one from the Alexandria database"}, "values": {"sites": {"Li": {"Vzz_1e21_V_per_m2": 0.12, "asymmetry": 0.52, "isotope": "7Li", "quadrupole_coupling_size_MHz": 0.113, "highest_NQR_line_MHz": 0.059}, "Pt": {"Vzz_1e21_V_per_m2": 2.64, "asymmetry": 0.0, "Vzz_axis": "along c"}}}, "ground_state": {"method": "r²SCAN", "program": "dft", "energy_above_hull_meV_per_atom": 12, "magnetic_order": "none"}, "notes_on_the_results": {"notes": ["By Löwdin's projections in the DFT code, Pt's d orbitals hold 9.56 electrons, and dxy + dx²−y² − (dxz + dyz)/2 − dz² is −0.01, with z along the axis of Vzz. These counts move charge from anions to cations, so they compare only between sites with like neighbours, and to about 0.03 electron. A positive imbalance makes Vzz more positive, but uneven p orbitals, which aren't counted, often outweigh it.", "The gradient at Pt is what is left of large parts that cancel.", "At Li, a coarser mesh of k-points may change the gradient by up to a quarter, or by 0.04 × 10²¹ V/m² where it is small."]}, "run_times": {"this_property": ["r²SCAN single point with electric field gradients (5 atoms, 5,625 k-points): 30 s on 4 vCPUs (Intel Xeon).", "r²SCAN single point with electric field gradients on a coarser k-mesh as a check (5 atoms, 2,592 k-points): 8 s on 4 vCPUs (Intel Xeon).", "r²SCAN single point (5 atoms, 1,215 k-points): 7 s on 4 vCPUs (AMD EPYC).", "Together these used 3.0 vCPU-minutes."]}}